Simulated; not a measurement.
{"formula": "V3Ni20B6", "space_group": "Fm-3m", "property": "magnetic ground state among collinear orders", "method": {"name": "r²SCAN", "program": "dft", "known_error": "On metals of V to Ni other than oxides and halides in our tests, it told rightly whether a magnet has a net moment or is an antiferromagnet in 82 of 96, made strong magnets' net moments 14% too large on average, and gave moments to 13 of 22 that have no magnetic order. Its competing phases and elements may have used one too. Put on one zero, their energies agreed within 0.13 meV per atom in nine of ten, but about one magnetic run in fifty ended in another state."}, "notes": ["The moments are spins alone, and a site's is that within a sphere whose radius is about 0.4 of its atom's shortest bond.", "A label such as V1 counts that element's sites, in the structure's order.", "Moments that are too large can reverse the polarisation's sign, as they do in iron.", "In our tests r²SCAN made most magnetic metals' net moments too large, a few by over half. A weak moment can be several times too large, and even a large one may not be real."], "caution": "Some of these results are doubtful; see the notes after them.", "values": {"magnetic_order": "ferromagnetic", "kind_of_order_is_decided_in_this_method": false, "net_moment_μB_per_formula_unit": 1.32, "magnetisation_T": 0.055, "site_moments_μB": {"V1": 0.19, "V2": 0.25, "Ni1": 0.03}, "spin_polarisation_at_fermi_level_percent": -4, "list_of_orders": [{"order": "spins opposed in 1/3 of the V2–V2 pairs at 5.18 Å (0.5 μB on only 2/3 of the V)", "energy_meV_per_magnetic_atom": 0.0}, {"order": "parallel spins", "energy_meV_per_magnetic_atom": 0}, {"order": "spins opposed in half of the V2–V2 pairs at 5.18 Å (0.3 μB on only 2/3 of the V)", "energy_meV_per_magnetic_atom": 1.5}, {"order": "no moments", "energy_meV_per_magnetic_atom": 1.8}]}, "structure": {"cell": {"a": 10.363}, "sites": [["V", "4a", 0, 0, 0], ["V", "8c", 0.25, 0.25, 0.25], ["Ni", "32f", 0.3814, 0.3814, 0.3814], ["Ni", "48h", 0, 0.1701, 0.1701], ["B", "24e", 0.2689, 0, 0]], "relaxed_in": "r²SCAN", "starting_structure": "a calculated one from the Materials Project"}, "ground_state": {"method": "r²SCAN", "program": "dft", "energy_above_hull_meV_per_atom": 0}, "notes_on_the_results": {"notes": ["By their coarse meshes of k-points, the list's energies can be several meV off.", "The polarisation is averaged over about 0.1 eV, and is negative since it favours the minority spin.", "The magnetic order is undecided, since the lowest states are too close to rank with confidence. One of them has opposed spins and no net moment, and the values are for another. DFT often gives a metal weak moments that the real one lacks, so this one's may not be real.", "This is the lowest state found from eight collinear starts. The list's distances and energies, per V, are from rougher runs with fewer k-points, on the structure relaxed from parallel spins. With the full k-points, and relaxed only where that promised a gain, the best other state lies 0.4 meV per V higher."]}}